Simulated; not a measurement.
{"formula": "LaBiOSe2", "space_group": "P4/nmm", "property": "Seebeck coefficient against doping and temperature", "of": {"carriers": "holes"}, "method": {"name": "Boltzmann equation at a constant relaxation time, on HSE06's bands with spin–orbit coupling, as our own script fitted them to its levels and r²SCAN's", "program": "The DFT code and BoltzTraP2 26.3.1", "known_error": "In our tests on 16 doped crystals with gaps under 1 eV in r²SCAN, it missed 66 measured coefficients by 20 μV/K in the median, and nine in ten by under 70. Our checks add no k-points between the lines that a note describes, so a value can occasionally be off by several times what they show, above all where many bands cross near an edge, as in a supercell."}, "notes": ["The undoped values hang on the gap, and the coefficient above all on the assumption that electrons and holes have the same relaxation time. At 300 K they hold only for a perfect crystal, since a real one's defects can outnumber so few carriers.", "Each mass is that of one parabolic band with as many holes and the same conductivity or Seebeck coefficient. Those are of the holes alone, and count the undoped crystal's own among them.", "While one sign of carrier conducts, the coefficient depends on how the relaxation time changes with energy, and not on its length. The second set of values has scattering in proportion to the density of states, which in doped crystals missed measurements by more, nearly always falling short, and sometimes had the wrong sign.", "Doping only moves the Fermi level in the static crystal's bands, which is crude at 10²¹ per cm³. Phonon drag and polarons are left out, and whether the crystal can be so doped or so heated isn't calculated.", "The remaining notes are on the crystal's structure and ground state.", "The ground state's two gaps alone don't show whether spin–orbit coupling has inverted the bands.", "Without spin–orbit coupling, the gap in r²SCAN+rVV10 of a compound of Pb, Bi or Po can be far wider than the real one, as it is in PbTe and Bi₂Te₃.", "With spin–orbit coupling a gap in r²SCAN+rVV10 is usually too narrow, unless the bands are inverted, so it needn't be nearer the real one than the gap without."], "caution": "Some of these results are doubtful; see the notes after them.", "values": {"net_doping_per_cm3": [1e+18, 1e+19, 1e+20, 1e+21], "seebeck_coefficient_microvolt_per_K": {"300 K": [510, 310, 102, 54], "600 K": [84, 340, 162, 86], "900 K": [-64, 129, 216, 114]}, "seebeck_coefficient_with_scattering_by_density_of_states_microvolt_per_K": {"300 K": [527, 328, 112, -16], "600 K": [-34, 323, 142, -17], "900 K": [-150, 19, 159, -2]}, "seebeck_coefficient_by_axis_microvolt_per_K": {"a": {"300 K": [510, 310, 102, 54], "600 K": [84, 340, 162, 86], "900 K": [-64, 129, 216, 113]}, "c": {"300 K": [null, null, null, null], "600 K": [null, null, null, null], "900 K": [null, null, null, null]}}, "conductivity_over_relaxation_time_1e18_per_ohm_m_s": {"300 K": [0.11, 1.1, 10, 65], "600 K": [0.27, 1.0, 9.4, 64], "900 K": [1.6, 1.7, 8.5, 61]}, "conductivity_over_relaxation_time_by_axis_1e18_per_ohm_m_s": {"a": {"300 K": [0.16, 1.6, 15, 97], "600 K": [0.41, 1.5, 14, 96], "900 K": [2.4, 2.6, 13, 91]}, "c": {"300 K": [null, null, null, null], "600 K": [null, null, null, null], "900 K": [null, null, null, null]}}, "undoped_seebeck_coefficient_microvolt_per_K": {"300 K": -232, "600 K": -120, "900 K": -86}, "undoped_seebeck_coefficient_with_scattering_by_density_of_states_microvolt_per_K": {"300 K": -443, "600 K": -218, "900 K": -166}, "undoped_seebeck_coefficient_by_axis_microvolt_per_K": {"a": {"300 K": -232, "600 K": -120, "900 K": -87}, "c": {"300 K": null, "600 K": null, "900 K": null}}, "undoped_conductivity_over_relaxation_time_1e18_per_ohm_m_s": {"300 K": 0.0021, "600 K": 0.28, "900 K": 1.6}, "undoped_conductivity_over_relaxation_time_by_axis_1e18_per_ohm_m_s": {"a": {"300 K": 0.0031, "600 K": 0.42, "900 K": 2.5}, "c": {"300 K": null, "600 K": null, "900 K": null}}, "undoped_carriers_of_each_sign_per_cm3": {"300 K": 6700000000000000.0, "600 K": 1e+18, "900 K": 6.7e+18}, "fermi_level_below_the_valence_band_top_eV": {"300 K": [-0.1, -0.04, 0.04, 0.34], "600 K": [-0.22, -0.12, 0.02, 0.31], "900 K": [-0.24, -0.19, -0.02, 0.28]}, "conductivity_mass_in_electron_masses": {"300 K": [0.26, 0.26, 0.27, 0.43], "600 K": [0.28, 0.29, 0.3, 0.44], "900 K": [0.32, 0.32, 0.34, 0.46]}, "seebeck_mass_in_electron_masses": {"300 K": [1.1, 1.1, 0.8, 1.8], "600 K": [0.83, 0.82, 0.74, 1.5], "900 K": [0.83, 0.83, 0.83, 1.4]}, "highest_power_factor_over_relaxation_time_1e10_W_per_m_K2_s": {"300 K": 19, "600 K": 48, "900 K": 79}, "doping_at_that_power_factor_per_cm3": {"300 K": 1e+21, "600 K": 1e+21, "900 K": 1e+21}, "seebeck_coefficient_at_that_power_factor_microvolt_per_K": {"300 K": 54, "600 K": 86, "900 K": 114}, "with_a_coefficient_of_at_least_100_microvolt_per_K": {"highest_power_factor_over_relaxation_time_1e10_W_per_m_K2_s": {"300 K": 15, "600 K": 25}, "doping_at_that_power_factor_per_cm3": {"300 K": 4e+19, "600 K": 9e+19}, "seebeck_coefficient_at_that_power_factor_microvolt_per_K": {"300 K": 187, "600 K": 175}}, "gap_of_these_bands_eV": 0.44}, "structure": {"origin_choice": 2, "cell": {"a": 4.122, "c": 14.644}, "sites": [["La", "2c", 0.25, 0.25, 0.0829], ["Bi", "2c", 0.25, 0.25, 0.6328], ["O", "2a", 0.75, 0.25, 0], ["Se", "2c", 0.25, 0.25, 0.3978], ["Se", "2c", 0.25, 0.25, 0.8121]], "relaxed_in": "r²SCAN+rVV10", "starting_structure": "a calculated one from the Materials Project"}, "ground_state": {"method": "r²SCAN+rVV10", "program": "dft", "energy_above_hull_meV_per_atom": 0, "magnetic_order": "none"}, "notes_on_the_results": {"notes": ["The bands are r²SCAN's, corrected by a fit to HSE06's own levels at 36 k-points. Near the edges the fit misses a point that is left out of it by about 7 meV, on average.", "The bands have a gap of 0.44 eV, against a gap of 0.35 eV in r²SCAN with spin–orbit coupling. HSE06 was made self-consistent on a thin k-mesh, which can widen a narrow gap by about 0.05 eV. HSE06 places f bands only roughly, so these results would be unreliable if the narrow f bands of La lay near a band edge, which this calculation doesn't tell.", "The sums count the calculated bands' states within 1.2 eV of the band edges, with BoltzTraP2's limit on the Fermi function's argument (fd._FD_XMAX) set to 60. For the second set, our script finds the mean squared velocity at each energy in bins of 0.005 meV, on up to eight randomly shifted k-meshes.", "BoltzTraP2 interpolated the bands from 419 k-points that symmetry leaves distinct, and misses further points near the edges by about 3 meV. The crystal's lattice planes lie up to 14.6 Å apart, so each k-point near a band edge was put on a line of 12 across the zone, at right angles to those planes. As a check, the sums were repeated with lines of half as many, and with a Fourier series that is smoother from one line to the next, each time with other random shifts. That changes the given tables of Seebeck coefficients and conductivities by 4% or less, with a coefficient's size taken as at least 86 μV/K and at most 500. The values along an axis are null wherever it conducts under 2% as well as the best, since the fit's errors of a few meV can exceed the bands' own dispersion along it.", "The undoped crystal's own electrons and holes change the coefficient by 10 μV/K or more up to 10¹⁹ per cm³ at 600 K and up to 10¹⁹ at 900 K, and the second set's often at heavier doping and lower temperature too. Those values, of which some even have their sign reversed, hang on the gap, and on giving electrons and holes the same relaxation time.", "The values without an axis are for grains of all orientations side by side. It can conduct under 5% as well along c as it does at best, so the coefficient there is of little use, and a few carriers of the other sign can set it.", "The highest power factor is sought among the dopings of 10¹⁷ to 10²¹ per cm³ that give the coefficient the carriers' own sign, and leave the Fermi level within 0.5 eV of the gap. At 300, 600 and 900 K it is still rising at one of those limits. At 300 and 600 K its coefficient is under 100 μV/K in size, so the carriers' own conduction of heat would leave a poor thermoelectric."]}, "run_times": {"this_property": ["r²SCAN single point, 2 runs (10 atoms): 10 s (32 k-points) and 21 s (243 k-points) on 4 vCPUs (AMD EPYC).", "r²SCAN single point with band energies, 3 runs (10 atoms, 128 k-points): from 16 s (bands at 14 k-points) to 30 s (bands at 79 k-points) on 4 vCPUs (AMD EPYC), summing to 69 s.", "r²SCAN+SOC single point with band energies, 9 runs (10 atoms, 72 k-points): from 13 s (bands at 6 k-points) to 1.8 min (bands at 106 k-points) on 16 vCPUs, summing to 5.0 min.", "Gaussian-process model of a hybrid's correction to the bands, 3 runs: 1 s each on 4 vCPUs (Intel Xeon), summing to 3 s.", "HSE06+SOC single point with band energies, 2 runs (10 atoms, 16 k-points, light settings): 2.1 min (bands at 12 k-points) and 3.2 min (bands at 18 k-points) on 16 vCPUs (AMD EPYC).", "BoltzTraP2, band interpolation and Boltzmann transport, 3 runs (10 atoms, 8 bands): from 25 s (419 irreducible k-points) to 36 s (335 irreducible k-points) on 4 vCPUs (AMD EPYC), summing to 92 s.", "Together these used 3.0 vCPU-hours."]}}